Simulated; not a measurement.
{"formula": "Ba3Ho2P4S16", "space_group": "Pbcn", "property": "a calculation that gave no result", "of": "the f ion's valence, multiplet and levels, and the gap that they leave", "method": {"name": "the Hubbard-I limit, starting from the crystal as relaxed in r²SCAN", "program": "Elk 10.2.4", "in_general": "All-electron PBEsol holds the f electrons in the core. Half an electron more or fewer gives the energy to gain or lose one. The free ion's multiplets are added, scaled to the lanthanides' measured spectra and ionisation energies (NIST). Mixing, crystal field and relaxation are left out. The loss energy is within 0.4 eV of EuO's and Ce₂O₃'s measured gaps, the gain energy 1 eV under Eu₂O₃'s (arXiv:1203.6771, cond-mat/0503667). Elk gives the crystal's levels, Quantum ESPRESSO 7.5 the free ion's level and orbital, and TRIQS its multiplets. Our own scripts integrate the orbital's repulsion, add these up and choose the valence.", "caveats": ["Our PAW files hold the 4f electrons of Ho in the core, as those of a trivalent ion, so its 4f moments and levels are left out unless a method treats that shell by name."]}, "notes": ["Its times may leave out other runs that it had begun."], "structure": {"cell": {"a": 19.261, "b": 10.336, "c": 12.676}, "sites": [["Ba", "4c", 0, 0.1171, 0.25], ["Ba", "8d", 0.227, 0.2104, 0.6085], ["Ho", "8d", 0.0732, 0.3721, 0.8874], ["P", "8d", 0.1023, 0.4952, 0.1399], ["P", "8d", 0.131, 0.0638, 0.9514], ["S", "8d", 0.0163, 0.388, 0.0988], ["S", "8d", 0.0321, 0.1209, 0.915], ["S", "8d", 0.0683, 0.3207, 0.6701], ["S", "8d", 0.1471, 0.0705, 0.1123], ["S", "8d", 0.15, 0.1142, 0.3939], ["S", "8d", 0.1515, 0.434, 0.2697], ["S", "8d", 0.1669, 0.4951, 0.514], ["S", "8d", 0.1912, 0.2097, 0.8857]], "relaxed_in": "r²SCAN", "starting_structure": "a measured one from the Crystallography Open Database"}, "notes_on_the_results": {"notes": ["It was stopped before it finished."]}, "run_times": {"this_calculation": ["Elk, PBEsol all-electron ground state with f electrons in the core (100 atoms): 13 h on 16 vCPUs (AMD EPYC).", "Elk, PBEsol all-electron ground state with f electrons in the core, unfinished, 2 runs (100 atoms): 2.6 to 5.9 h each on 32 vCPUs.", "Together these used 474 vCPU-hours."]}}